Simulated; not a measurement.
{"formula": "SnTe", "space_group": "Pm-3m", "property": "Bader charges", "method": {"name": "r²SCAN+rVV10, with Bader's analysis of the density", "program": "our DFT code", "known_error": "In our tests on over 100 crystals, our DFT code's and VASP's mean charges of an element differed by 0.01 e in the median, and by about 0.3 e at most, in perchlorates, where our DFT code's match a calculation with all the electrons."}, "notes": ["A Bader charge is not an oxidation state: in a salt it's usually smaller, and in an alloy it also counts how the atoms share the space.", "Our own script averages the atoms' charges, and gives any maximum of the density on a bond between two like atoms of a non-metal or metalloid to those atoms.", "Electrons between the atoms, as in an electride, count as an atom's unless the density has a maximum there.", "The values leave out spin–orbit coupling.", "The remaining notes are on the crystal's structure and ground state.", "A real form can lie above another if it is made at high pressure or temperature. DFT can also misrank two forms, as r²SCAN puts rutile above anatase, and hcp Co above bcc."], "structure": {"cell": {"a": 3.855}, "sites": [["Sn", "1a", 0, 0, 0], ["Te", "1b", 0.5, 0.5, 0.5]], "relaxed_in": "r²SCAN+rVV10", "starting_structure": "a calculated one from the Materials Project"}, "values": {"mean_charges_e": {"Sn": 0.62, "Te": -0.62}, "mean_basin_volumes_Å3": {"Sn": 24.6, "Te": 32.7}}, "ground_state": {"method": "r²SCAN+rVV10", "program": "our DFT code", "energy_above_hull_meV_per_atom": 286, "magnetic_order": "none"}, "notes_on_the_results": {"notes": ["The remaining notes are on the crystal's structure and ground state.", "The crystal lies 286 meV per atom above another structure of this formula, a measured one (COD 4031692) in space group Fm-3m."]}, "run_times": {"this_property": ["Our DFT code, r²SCAN+rVV10 single point with Bader charges (2 atoms, 3,456 k-points): 4 s on 4 vCPUs (AMD EPYC)."]}}